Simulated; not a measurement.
{"formula": "Sm3Fe5O12", "space_group": "Ia-3d", "property": "magnetic ordering temperature, exchange couplings and magnons", "method": {"name": "r²SCAN linear response, with a classical Monte Carlo", "program": "Our DFT code and UppASD 6.0.2"}, "notes": ["The spins are turned slightly, with all the electrons free to relax, and the energy is mapped on E = −Σ J e·e over pairs of unit vectors, so a positive J favours parallel spins.", "In a ferrimagnet the Curie–Weiss temperature describes only the susceptibility far above the transition, and says little about the transition itself.", "The magnons are from linear spin-wave theory without anisotropy.", "The response leaves out the U with which the crystal was relaxed.", "The Curie–Weiss temperature is much rougher than an ordering temperature, and can have the wrong sign where couplings compete.", "A coupling's neighbours are the number of such pairs that an atom of its first site has, on average.", "With the same couplings, quantum spins S would have mean-field and Curie–Weiss temperatures (S + 1)/S times as large as these classical ones.", "An element's sites are numbered as they come in the structure.", "The remaining notes are on the crystal's structure and ground state.", "Sm is calculated as trivalent, with its 4f electrons held in the core, so their moment and levels are left out. Its PAW file is pslibrary's, regenerated with an added f projector that was set by agreement with VASP.", "Sm's empty 4f level may really lie below the conduction band, and narrow the gap.", "In our tests on oxides, the gap in r²SCAN with a U missed measured ones by 0.5 eV on average, and was about as often too wide as too narrow.", "r²SCAN+U can choose the wrong magnetic order, or give one to a crystal that really has none."], "values": {"curie_temperature_without_4f_moments_K": 549, "mean_field_temperature_without_4f_moments_K": 872, "curie_weiss_temperature_without_4f_moments_K": -986, "model_keeps_the_order": true, "magnon_bandwidth_meV": 125, "spin_wave_stiffness_meV_Å2": 799, "exchange_stiffness_pJ_per_m": 6.5, "mean_spins_with_what_they_induce_μB": {"Fe1": 4.69, "Fe2": 4.8}, "chief_couplings": [{"pair": "Fe1–Fe2", "distance_Å": 3.5, "neighbours": 6, "spins": "opposed", "J_meV": -49.3}, {"pair": "Fe2–Fe2", "distance_Å": 3.84, "neighbours": 4, "spins": "parallel", "J_meV": -1.9}, {"pair": "Fe2–Fe2", "distance_Å": 5.86, "neighbours": 8, "spins": "parallel", "J_meV": -3.0}, {"pair": "Fe1–Fe1", "distance_Å": 5.43, "neighbours": 2, "spins": "parallel", "J_meV": -2.6}, {"pair": "Fe1–Fe1", "distance_Å": 5.43, "neighbours": 6, "spins": "parallel", "J_meV": 0.3}]}, "structure": {"cell": {"a": 12.539}, "sites": [["Sm", "24c", 0.125, 0, 0.25], ["Fe", "16a", 0, 0, 0], ["Fe", "24d", 0.375, 0, 0.25], ["O", "96h", 0.0285, 0.0548, 0.6497]], "relaxed_in": "r²SCAN+U (U = 2.5 eV on Fe)", "starting_structure": "a calculated one from the Materials Project"}, "ground_state": {"method": "r²SCAN+U", "program": "our DFT code", "energy_above_hull_meV_per_atom": 0, "magnetic_order_without_4f_moments": "ferrimagnetic"}, "notes_on_the_results": {"notes": ["In this calculation it is an insulator. The 4f spins of Sm are left out, since those electrons are held in the core. So these results are for the other spins alone. In the real crystal the 4f spins couple to those, which can change the order, its temperature and its magnons, most where the other spins' own couplings are weak.", "All of one atom's couplings add up to: Fe1 +290, Fe2 +171 meV. In such a sum each counts as positive where it favours this order. The model fades them out between 7 and 14 Å, and each sum is of the faded ones, though the chief couplings are given whole. In the model, parallel spins lie 237 meV per spin above this order, with the structure held.", "In the model this order is stable against every small turn, so no spiral, canting or other order lies lower.", "The response is on a k-mesh of 27 points, with a smearing of 0.05 eV.", "For Cr, Mn, Fe and Ni, r²SCAN's couplings are usually too strong (judging by Alaei et al., arXiv:2504.15764). Classical spins order too low, which partly hides that in the temperature."]}, "run_times": {"this_property": ["Our DFT code, r²SCAN single point (80 atoms, 3×3×3 k-mesh, spin-polarised, light settings): 20 s on 16 vCPUs (Intel Xeon).", "Our DFT code, r²SCAN single point with exchange couplings (80 atoms, 3×3×3 k-mesh, spin-polarised): 15 min on 60 vCPUs (Intel Xeon).", "UppASD, classical Heisenberg Monte Carlo temperature scan with the model's ground state and spin waves (20 spins and 2,320 couplings per cell, supercells of some thousands of spins): 1.9 min on 2 vCPUs (AMD EPYC).", "Together these used 15 vCPU-hours."]}}